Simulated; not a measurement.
{"formula": "YSc3O6", "space_group": "Ia-3", "property": "point defect", "of": {"defect": "N on O's site"}, "method": {"name": "HSE06 supercell at one k-point, with the atoms relaxed from where r²SCAN left them after a search in PBEsol, and corrected for its size, with r²SCAN's changes of energy in a larger supercell of 160 atoms", "program": "VASP 6.6.1, with our DFT code for the band gap and the permittivities, and pydefect 0.10.1 for the correction", "known_error": "Only two deep acceptors' levels were checked, which were 0.06 and 0.13 eV deeper than measured; those tests had no larger supercell and no relaxation in the hybrid."}, "notes": ["Only the nearest neighbours are listed, so longer bonds may be left out.", "The remaining notes are on the crystal's structure and ground state.", "The gap in r²SCAN is typically 20 to 30% too narrow, by our tests."], "caution": "Some of these results are doubtful; see the notes after them.", "values": {"host_band_gap_eV": 5.43, "stable_charges": [3, 2, 1, 0, -1], "transition_levels": [{"charges": "+3/+2", "above_valence_band_eV": 0.62, "below_conduction_band_eV": 4.81}, {"charges": "+2/+1", "above_valence_band_eV": 1.82, "below_conduction_band_eV": 3.61}, {"charges": "+1/0", "above_valence_band_eV": 1.91, "below_conduction_band_eV": 3.52}, {"charges": "0/-1", "above_valence_band_eV": 2.2, "below_conduction_band_eV": 3.23}], "capture_of_a_carrier": {"charge_before": 0, "captures": "electron", "zero_phonon_line_eV": 3.23, "relaxation_energy_eV": 1.19, "mean_phonon_energy_meV": 59, "huang_rhys_factor": 20.2, "classical_barrier_to_nonradiative_capture_eV": 0.87, "emission_peak_if_radiative_eV": 2.04, "emission_width_at_300_K_eV": 0.69}}, "structure": {"cell": {"a": 10.032}, "sites": [["Y", "8a", 0, 0, 0], ["Sc", "24d", 0.2804, 0, 0.25], ["O", "48e", 0.1022, 0.1484, 0.6318]], "relaxed_in": "r²SCAN", "starting_structure": "an ordered model of a disordered alloy, made by putting other elements into a structure from the Materials Project or the Crystallography Open Database and relaxing it with the learned potential PET-OMat"}, "ground_state": {"method": "r²SCAN", "program": "our DFT code", "energy_above_hull_meV_per_atom": 33, "magnetic_order": "none"}, "notes_on_the_results": {"notes": ["Charges from +3 to −1 were calculated, in a supercell of 80 atoms whose images lie 10.0 Å apart. There, at one mean-value k-point, away from Γ, VASP relaxed 36 defect structures with PBEsol, and then, with r²SCAN, the best at each charge that the defect held. A relaxation stops, often at its first step in the second functional, once it is predicted to gain under 4 meV more in the first or 8 meV in the second, and that gain is counted. One that runs out of steps may have up to 50 meV left. The size correction (after Kumagai and Oba) uses a static permittivity of 17.1.", "VASP then relaxed the perfect cell and five of the defect's structures in HSE06, on the same lattice. The perfect cell's atoms moved by up to 0.01 Å, which gained 0.01 eV, and the defect's structures were given the same moves beforehand. The valence-band top is the perfect cell's highest level, moved by r²SCAN's step from its k-point to the true top. The gap of 5.43 eV is HSE06's by our DFT code on r²SCAN's structure, plus the 0.02 eV by which relaxing widened it at the cell's k-point.", "With r²SCAN, VASP also relaxed the states that are stable or nearly so in a larger supercell, of 160 atoms whose images lie 14.2 Å apart, and corrected them likewise. That changed their energies by +0.05 eV at +3, +0.03 eV at +2, −0.01 eV at +1, 0.00 eV at 0 and +0.01 eV at −1. HSE06 wasn't run in that cell, and its energies at those charges are given the same changes.", "As the Fermi level rises through the gap, the defect's charge goes from +3 to +2, then +1, then 0, then −1. (+3/+2) lies 0.62 eV above the valence-band top and 4.81 eV below the conduction-band bottom. (+2/+1) lies 1.82 eV above the valence-band top and 3.61 eV below the conduction-band bottom. (+1/0) lies 1.91 eV above the valence-band top and 3.52 eV below the conduction-band bottom. (0/−1) lies 2.20 eV above the valence-band top and 3.23 eV below the conduction-band bottom.", "Counting from the valence-band top, the study from r²SCAN's energies, in HSE06's gap of 5.41 eV on r²SCAN's structure, has (+3/+2) at 0.40 eV; (+2/0) at 1.66 eV; (0/−1) at 2.16 eV.", "At a charge of −1, it has 3 Sc at 2.02 to 2.14 Å and 1 Y at 2.21 Å, where O had 3 Sc at 2.08 to 2.23 Å and 1 Y at 2.24 Å. At a charge of 0, with one unpaired electron and 69% of the atoms' spin on one N, it has 3 Sc at 2.11 to 2.36 Å and 1 Y at 2.32 Å, where O had 3 Sc at 2.08 to 2.23 Å and 1 Y at 2.24 Å. At a charge of +1, it has 1 O at 1.54 Å, 2 Sc at 2.04 to 2.23 Å and 1 Y at 2.38 Å, where O had 3 Sc at 2.08 to 2.23 Å and 1 Y at 2.24 Å (of which 1 Sc is now 3.11 Å away), and lies 0.7 Å off the site, and one O atom has moved 0.7 Å towards the defect's site. At a charge of +2, with one unpaired electron and 86% of the atoms' spin on one N and one O, it has 1 O at 1.38 Å and 1 Sc at 2.11 Å, where O had 3 Sc at 2.08 to 2.23 Å and 1 Y at 2.24 Å (of which 1 Y is now 2.50 Å away and 2 Sc are now 2.39 to 3.17 Å away), and lies 0.8 Å off the site, and one O atom has moved 0.8 Å towards the defect's site. At a charge of +3, it has 2 O at 1.45 to 1.50 Å and 2 Sc at 2.06 to 2.31 Å, where O had 3 Sc at 2.08 to 2.23 Å and 1 Y at 2.24 Å (of which 1 Y is now 2.67 Å away and 1 Sc is now 3.84 Å away), and lies 1.5 Å off the site.", "The defect's own relaxation in HSE06 gained 0.03 eV at +3, 0.01 eV at +2, 0.00 eV at +1, 0.01 eV at 0 and 0.00 eV at −1.", "At a charge of 0 the defect can capture an electron from the conduction-band bottom, which frees 3.23 eV. The atoms then move, by 1.9 amu^½ Å in mass-weighted distance, and give 1.19 eV to phonons, so the emission peaks at 2.04 eV. Of that relaxation, 0.36 eV is the correction for the cell's size, mostly for the ions' polarisation beyond it. The motion and its forces are only those within the cell. By the forces that set off that motion, the phonons' mean energy is 59 meV, and so the Huang–Rhys factor is 20. That makes the band 0.62 eV wide at half its height in the cold, and 0.69 eV at 300 K. The two states' parabolas cross 0.87 eV up, which is the classical barrier to capture without light. Any error in HSE06's gap passes into these energies. Stiff modes rule the phonons' mean energy, so the Huang–Rhys factor is a lower bound. In our one test, HSE06 put the emission of C in GaN 0.6 eV too low.", "In r²SCAN another spin lay about as low at a charge of +3. The hybrid wasn't run with that spin, so such a charge may be more stable than it seems here.", "The charge +1 is stable by only 0.04 eV, which is within this method's error, so it may not be stable at all. In the study in r²SCAN, the last hole at a charge of +3 is bound hardly more deeply, if at all, than one that traps itself in the perfect crystal, which gains 0.48 eV with its self-interaction avoided. So it may belong or pass to the host, and that charge may not be stable. HSE06 often makes so wide a gap too narrow, by a few tenths of an eV or, in the widest, by over 2 eV, so levels may lie further from one edge or both than is given, and one just inside the true gap may be missed."]}, "run_times": {"this_property": ["Our DFT code, r²SCAN single point (40 atoms, 3×3×3 k-mesh): 6 s on 16 vCPUs (AMD EPYC).", "Our DFT code, HSE06 single point with band energies (40 atoms, 3×3×3 k-mesh, bands at 4 k-points): 2.9 min on 16 vCPUs (AMD EPYC).", "Our DFT code, r²SCAN single point with band energies (40 atoms, 32 k-points, bands at 4 k-points): 40 s on 4 vCPUs (Intel Xeon Platinum 8259CL).", "Our DFT code, r²SCAN DFPT Γ-point phonons, permittivity and Born charges with their ground state (40 atoms, 3×3×3 k-mesh, further k-points of its own for the field's response): 1.7 min on 16 vCPUs (AMD EPYC).", "pydefect, finite-size charge corrections, 48 runs: 2 to 4 s each on 4 vCPUs, summing to 2.1 min.", "Its runs, timed or not, include those on the perfect crystal, and the semilocal search for the defect's structures."]}}